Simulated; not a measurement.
{"material": "amorphous Bi₅₃Ti₂₉La₁₈ oxide", "family": "optical oxide films and glasses", "design": {"base": "Bi", "second": "La", "second_percent": 18, "third": "Ti", "third_percent": 29, "fourth": null, "fourth_percent": 0}, "nominal_atomic_percent": {"Bi": 20.04, "La": 6.81, "O": 62.19, "Ti": 10.96}, "method": "The learned potential PET-MAD-S 1.6 cooled 6 melts of about 100 atoms (starting temperature 3600 to 4100 K) at 80 to 90 K/ps, with its pressure corrected to DFT's, to 45% of their starting temperature, and then to 300 K in a few ps. r²SCAN+rVV10 then relaxed each glass's atoms and volume at 0 K. Springs kept the hot anions from pairing. So fast a quench leaves more disorder than a real glass has, and the composition may really crystallise or unmix. VASP then calculated the cells in r²SCAN+rVV10 at one k-point, without spin. A cell counts as relaxed if no force is over 0.15 eV/Å. A learned potential proposes how the ions follow a strain or a field, and directions in which it slides are pinned. That can leave one cell's modulus a fifth too high. The moduli are Voigt's averages, an upper bound. Neighbours are counted within 1.32 times the cation's usual distance to its three nearest anions, and their means are over the cations. The mean bond length averages each kind of bond's median. The formation energy is from the elements' crystals and molecules, whose runs had their own cutoff and k-meshes, with no correction. ε∞ and the Born charges are plain r²SCAN's. ε∞ and the Born charges are from our DFT code, by perturbation theory on a 3×3×3 mesh, and the ions' part of κ from its r²SCAN+rVV10 forces at one k-point. For the charges and the ions' part, our DFT code first relaxed each cell's atoms and volume again, in r²SCAN+rVV10. ε∞, the other values and any relaxed structure shown are of the cells as VASP had relaxed them. The spectrum is VASP's r²SCAN+U, with a U of 3 eV on La's 4f shell, in Dudarev's form. It is of independent electrons on a 2×2×2 mesh, with the empty bands raised by HSE06's shift from r²SCAN+U's levels. Tauc's line is fitted where α is 30,000 to 200,000 per cm, and no gap is given where it ends well below the cells' lowest transitions. The index is at 633 nm, from our DFT code's ε∞, with that spectrum's dispersion.", "check_against_measurements": {"summary": "Against measurements on dense films and bulk glasses of oxides and oxynitrides, this method's mean error, and its root-mean-square error in a change, were: density 1% low and 5% (45 cases); Young's modulus 18% low and 21% (29 cases); index 1% high and 3% (34 cases); dielectric constant κ 3% low and 37% (76 cases); Tauc gap 13% low and 23% (31 cases, and 1 with no value). Over amorphous materials of all sorts, they were 1% high and 2% for 50 bond lengths, and 1% high and 13% for 53 coordination numbers. No formation energy or thermal conductivity was compared. Those cases had ε∞, the Born charges and the forces from VASP, so the index and κ with our DFT code's haven't been compared with measurements. Those cases had no U on La, so the Tauc gap and the index with it haven't been compared with measurements.", "properties": {"density": {"bar": "met", "least_change_taken_as_resolved": "12%"}, "Young's modulus": {"bar": "missed, with an error in a change of 21% (23% among films), against a bar of 11% and 64% for predicting no change", "least_change_taken_as_resolved": "26%"}, "refractive index": {"bar": "missed, with an error in a change of 4.1% among films, against a bar of 3.5% and 19% for predicting no change", "least_change_taken_as_resolved": "7%"}, "dielectric constant κ": {"bar": "missed, with an error in a change of 37% (45% among films), against a bar of 15% and 90% for predicting no change", "least_change_taken_as_resolved": "57%"}, "Tauc gap": {"bar": "missed, with an error in a change of 23%, against a bar of 9% and 39% for predicting no change", "least_change_taken_as_resolved": "26%"}, "mean bond length": {"bar": "missed, with an error in a change of 2.7% among films, against a bar of 2% and 22% for predicting no change", "least_change_taken_as_resolved": "4%"}, "mean coordination number": {"bar": "missed, with an error in a change of 13% (15% among films), against a bar of 10% and 69% for predicting no change", "least_change_taken_as_resolved": "17%"}}}, "density_g_per_cm3": {"mean": 7.119, "standard_error": 0.058, "cells": 6}, "youngs_modulus_gpa": {"mean": 61.188, "standard_error": 3.621, "cells": 6}, "refractive_index": {"mean": 2.337, "standard_error": 0.01, "cells": 4}, "static_dielectric_constant": {"mean": 27.445, "standard_error": 0.841, "cells": 4}, "tauc_gap_ev": {"mean": 3.507, "standard_error": 0.081, "cells": 4}, "mean_coordination": {"mean": 5.566, "standard_error": 0.017, "cells": 6}, "mean_bond_length_angstrom": {"mean": 2.24, "standard_error": 0.003, "cells": 6}, "formation_energy_ev_per_atom": {"mean": -2.405, "standard_error": 0.009, "cells": 6}, "reuss_lower_bound_on_youngs_modulus_gpa": 52.598, "neighbours": {"Bi": {"O": {"number": 5.182, "median_distance_angstrom": 2.29}}, "La": {"O": {"number": 7.488, "median_distance_angstrom": 2.505}}, "O": {"Bi": {"number": 1.672, "median_distance_angstrom": 2.29}, "La": {"number": 0.819, "median_distance_angstrom": 2.505}, "Ti": {"number": 0.893, "median_distance_angstrom": 1.906}}, "Ti": {"O": {"number": 5.076, "median_distance_angstrom": 1.906}}}, "spectrum": {"note": "Near and below the gap it includes the defect states that so fast a quench leaves.", "photon_energy_ev": [2.5, 3.0, 3.5, 4.0, 4.5, 5.0, 5.5, 6.0, 6.5], "epsilon_2": [0.0, 0.0, 0.02, 0.619, 2.138, 4.006, 5.28, 6.25, 6.561]}, "notes_on_the_results": {"remarks": ["HSE06's highest filled and lowest empty levels at Γ, which may be a defect's, lie 3.53, 3.64, 3.58, 3.30 eV apart in the cells. It puts the six levels on each side of the gap 0.83 eV further apart, on average, than r²SCAN+U does.", "Tauc's line is fitted to the cells' mean r²SCAN+U spectrum of independent electrons, raised by that much, where α is 30,000 to 200,000 cm⁻¹. α first reaches 10,000 cm⁻¹ at 3.70 eV and 100,000 cm⁻¹ at 4.30 eV.", "The cells' own indices are 2.340, 2.315, 2.329, 2.364, and those cells' mean density is 7.091 g/cm³."]}, "run_times": ["r²SCAN response to a field in our DFT code, 8 runs (98 to 103 atoms): 34 to 49 s each on one H100.", "r²SCAN+rVV10 relaxation in our DFT code, 4 runs (98 to 103 atoms): 140 to 344 s each on 8 vCPUs (AMD EPYC, Intel Xeon).", "r²SCAN+rVV10 force constants in our DFT code, along moves proposed by the learned potential PET-MAD-S 1.6, 4 runs (98 to 103 atoms): 200 to 733 s each on 8 vCPUs (AMD EPYC, Intel Xeon)."]}